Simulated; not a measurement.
{"formula": "AuSn2P", "space_group": "R3m", "property": "orbital make-up of the electronic states", "method": {"name": "r²SCAN, with Löwdin's projections of the states", "program": "our DFT code", "known_error": "In our tests on 61 crystals, our DFT code and VASP agreed within 0.05 eV on a centre and 1 point on a share nine times in ten, but another choice of orbitals often changes a share by 10 to 60% of itself, and typically moves a centre by 0.1 eV, or by 0.3 for an early metal's d and 0.7 for a metal's p."}, "notes": ["Our DFT code projects the states on free atoms' orbitals, made orthogonal by Löwdin's method, and our own script averages over energy, so counts and shares are approximate.", "A shell's centre is the mean energy of the middle 80% of its filled states, over all its element's atoms, and its marks are the means around their 10% and 90% points. Its count includes its share of the bonds, so a formally empty shell has one too.", "Energies are from the Fermi level, and states are counted down to −12 eV, or −17 for Sn 5s, Sn 5p and P 3p. A shell may have gaps between its marks, so its centre is a mean and needn't be a level. Weight in a distant band can pull a mark far out, and the centre too.", "Densities of states are of both spins, and are converged to about 5%, except beside narrow peaks and in dips. Those at the Fermi level are averaged over about 0.1 eV, so beside a steep edge they take in its tail.", "The rest of the states lies in shells that aren't named, such as most elements' outer s, or in no orbital, as between the atoms. Most metals' empty p shells aren't projected on, so their neighbours' counts and shares take in part of that weight.", "These states are calculated without spin–orbit coupling, which would split Au 5d and Sn 5p."], "caution": "The crystal's structure or ground state is in some doubt; see the notes after the results.", "structure": {"cell": {"a": 3.794, "c": 21.604}, "sites": [["Au", "3a", 0, 0, 0], ["Sn", "3a", 0, 0, 0.2415], ["Sn", "3a", 0, 0, 0.4183], ["P", "3a", 0, 0, 0.8302]], "relaxed_in": "r²SCAN", "starting_structure": "a calculated one from the Alexandria database"}, "values": {"filled_shells": {"Au 5d": {"electrons_per_atom": 9.7, "centre_eV": -4.65, "lower_mark_eV": -5.7, "upper_mark_eV": -3.4}, "Sn 5s": {"electrons_per_atom": 1.6, "centre_eV": -6.74, "lower_mark_eV": -10.6, "upper_mark_eV": -1.4}, "Sn 5p": {"electrons_per_atom": 2.3, "centre_eV": -3.99, "lower_mark_eV": null, "upper_mark_eV": -0.8}, "P 3p": {"electrons_per_atom": 3.6, "centre_eV": -3.54, "lower_mark_eV": -7.9, "upper_mark_eV": -1.1}}, "states_at_the_fermi_level_per_eV_per_atom": 0.32, "mean_states_per_eV_per_atom_in_ranges_from_the_fermi_level": {"−1.5 to 0 eV": 0.39, "−0.3 to 0 eV": 0.35, "0 to 0.3 eV": 0.3, "0 to 1.5 eV": 0.38}, "shares_at_the_fermi_level_percent": {"Sn 5p": 50, "P 3p": 15, "Sn 5s": 14, "Au 5d": 6, "the rest": 15}, "states_at_the_fermi_level_per_eV_per_atom_of_its_element": {"Au 5d": 0.073, "Sn 5s": 0.088, "Sn 5p": 0.32, "P 3p": 0.19}}, "ground_state": {"method": "r²SCAN", "program": "our DFT code", "energy_above_hull_meV_per_atom": 122, "magnetic_order": "none"}, "notes_on_the_results": {"notes": ["Part of Sn 5p lies far down, among the s bands, which pull its lower mark down to −9.8 eV, so that isn't given as a value.", "Within 1.5 eV of the Fermi level the density of states, per eV and atom and averaged over about 0.1 eV, is highest (0.49) at −1.05 eV. Within 1.5 eV of the Fermi level it is lowest (0.26) at −0.55 eV.", "The remaining notes are on the crystal's structure and ground state.", "Another structure of this formula, one from Alexandria in space group R-3m, lies 85 meV per atom below the crystal."]}, "run_times": {"this_property": ["Our DFT code, r²SCAN single point with density of states (4 atoms, 11×11×11 k-mesh, 20×20×20 k-mesh for the density of states): 37 s on 16 vCPUs (Intel Xeon)."]}}